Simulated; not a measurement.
{"formula": "ErNiGa", "space_group": "Pnma", "property": "optical response and colour of a metal", "method": {"name": "r²SCAN", "program": "our DFT code", "known_error": "In our tests on 21 metals, its reflectance near 633 nm missed the measured one by 4 percentage points in the median, but by 19 to 28 in copper, TiN and AuAl₂, and in an earlier test by 38 in VN."}, "notes": ["The spectrum is that of independent particles, without local fields or spin–orbit coupling. The free electrons' damping isn't calculated, but taken as 0.1 eV. The transitions between bands are smeared by 0.1 eV, and their lifetimes, which would smooth peaks and dips, are left out.", "A reflectance is a flat surface's at normal incidence, and the colour is that of its mirror reflection in daylight. They and ε are means over polarisations. The film is free-standing and has that mean ε, and the sunlight is AM1.5G. The sphere is far smaller than the wavelength, and a value for a range is a mean over photon energy.", "The 4f electrons of Er are held in the core, so every transition from or to them is missing.", "The lowest plasmon is taken as the first energy at which ε₁ rises through zero with an ε₂ under 2, or under 5 if that zero is sharp. The strongest peak of energy loss can lie far higher. Over 8 eV ε₁ often grazes zero, so the plasmon can be many eV wide, and another zero could have counted. Its energy hasn't been tested against measurement.", "The remaining notes are on the crystal's structure and ground state.", "Er is calculated as trivalent, with its 4f electrons held in the core, so their moment and levels are left out. Its PAW file is pslibrary's, regenerated with an added f projector that was set by agreement with VASP."], "caution": "The crystal's structure or ground state is in some doubt; see the notes after the results.", "values": {"unscreened_plasma_energy_of_free_electrons_eV": 3.66, "least_unscreened_plasma_energy_over_polarisations_eV": 2.92, "polarisation_of_plasmon_and_onset": "along b", "lowest_plasmon_eV": 14.49, "interband_onset_eV": null, "reflectance_percent": {"450 nm": 47, "550 nm": 54, "633 nm": 57, "650 nm": 57}, "permittivity_at_633_nm": {"ε1": -2.8, "ε2": 19}, "interband_ε2": {"0.5 eV": 84, "0.75 eV": 61, "1 eV": 35, "1.25 eV": 24, "1.5 eV": 20, "2 eV": 18, "3 eV": 12, "5 eV": 7.4}, "plasmonic_quality_−ε1/ε2_at_633_nm": 0.15, "colour_CIELAB": {"L*": 78, "a*": 1, "b*": 7, "C*": 7}, "sunlight_absorbed_by_an_opaque_piece_percent": 40, "daylight_through_a_10_nm_film_percent": 28, "width_of_hyperbolic_range_eV": 0.0, "absorption_of_a_small_sphere_in_water_um2_per_um3": {"400 to 700 nm": 19, "700 to 1350 nm": 5.8}, "mean_interband_ε2_from_800_to_2500_nm": 41}, "structure": {"cell": {"a": 6.76, "b": 4.243, "c": 7.203}, "sites": [["Er", "4c", 0.0175, 0.25, 0.1967], ["Ni", "4c", 0.2915, 0.25, 0.9066], ["Ga", "4c", 0.1779, 0.25, 0.5788]], "relaxed_in": "r²SCAN", "starting_structure": "a calculated one from the Materials Project"}, "ground_state": {"method": "r²SCAN", "program": "our DFT code", "energy_above_hull_meV_per_atom": 0, "magnetic_order_without_4f_moments": "none"}, "notes_on_the_results": {"notes": ["The free electrons' plasma energy is 3.66 eV (3.8 along a, 4.2 along b and 2.9 along c). The plasmon is given for light polarised along b, where the crystal conducts best. That polarisation's ε₁ first rises through zero at 2.49 eV, but with an ε₂ of 8.1 that is too damped to count as a plasmon. The lowest zero that is sharp, or has little loss, is the plasmon at 14.49 eV.", "For light polarised along b, the ε₂ of the transitions between bands is already over 1 at 0.3 eV, the lowest energy that is looked at, so no onset is given. A clear window, in which it stays under 1 just above the plasmon, is looked for only where the plasmon lies under 5 eV.", "At 633 nm, by axis, ε is −5.9 + 17i along a, −5.8 + 13i along b and 3.2 + 26i along c. Depending on the polarisation, it reflects 59% along a, 58% along b and 56% along c, a contrast of 3 points.", "The absorption of a small sphere of it in water has no strong, clear peak between 0.5 and 5 eV, but rises to 64 μm² per μm³ by 5 eV. The sphere's plasmon needs ε₁ near −3.5 and a small ε₂.", "From 4.13 eV to 5.40 eV, ε₁ is negative for one polarisation and positive for another, and that is the widest of several such stretches. But to count as hyperbolic it has to be larger in size than ε₂ in both, and no such range is 0.05 eV wide. Within that stretch it comes nearest at 4.72 eV, where ε is −1.5 + 7.1i along a, 1.7 + 7.1i along b and −0.91 + 7.7i along c.", "The remaining notes are on the crystal's structure and ground state.", "Learned potentials relaxed some other structures of this formula and put them higher, and DFT didn't calculate them, so one may still be lower."]}, "run_times": {"this_property": ["Our DFT code, r²SCAN single point with independent-particle optics (12 atoms, 300 k-points, 102 empty bands): 47 min on 4 vCPUs (AMD EPYC)."]}}